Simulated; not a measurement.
{"material": "amorphous Si₉₁Ti₉ oxide", "family": "silicate glasses and oxynitrides", "design": {"base": "Si", "second": "Ti", "second_percent": 9, "third": null, "third_percent": 0, "fourth": null, "fourth_percent": 0, "nitrogen": 0}, "nominal_atomic_percent": {"O": 66.67, "Si": 30.33, "Ti": 3.0}, "method": "One cell of this glass, which learned potentials quenched from the melt and DFT then relaxed. One cell's values scatter about the glass's. Springs kept the hot anions from pairing. So fast a quench leaves more disorder than a real glass has, and the composition may really crystallise or unmix. VASP then calculated the cells in r²SCAN+rVV10 at one k-point, without spin. A cell counts as relaxed if no force is over 0.15 eV/Å. A learned potential proposes how the ions follow a strain or a field, and directions in which it slides are pinned. That can leave one cell's modulus a fifth too high. The moduli are Voigt's averages, an upper bound. Neighbours are counted within 1.32 times the cation's usual distance to its three nearest anions, and their means are over the cations. The mean bond length averages each kind of bond's median. The formation energy is from the elements' crystals and molecules, whose runs had their own cutoff and k-meshes, with no correction. The electrons' responses are plain r²SCAN's. The spectrum is of independent electrons on a finer mesh, with the empty bands raised by HSE06's shift. Tauc's line is fitted where α is 30,000 to 100,000 per cm, and no gap is given where it ends well below the cells' lowest transitions. The index is at 633 nm, from ε∞ in a finite field, with that spectrum's dispersion.", "check_against_measurements": {"summary": "Against measurements on dense films and bulk glasses of oxides and oxynitrides, this method's mean error, and its root-mean-square error in a change, were: density 1% low and 5% (45 cases); Young's modulus 18% low and 21% (29 cases); index 1% high and 3% (34 cases); dielectric constant κ 3% low and 37% (76 cases); Tauc gap 13% low and 23% (31 cases, and 1 with no value). Over amorphous materials of all sorts, they were 1% high and 2% for 50 bond lengths, and 1% high and 13% for 53 coordination numbers. No formation energy or thermal conductivity was compared.", "properties": {"density": {"bar": "met", "least_change_taken_as_resolved": "12%"}, "Young's modulus": {"bar": "missed, with an error in a change of 21% (23% among films), against a bar of 11% and 64% for predicting no change", "least_change_taken_as_resolved": "26%"}, "refractive index": {"bar": "missed, with an error in a change of 4.1% among films, against a bar of 3.5% and 19% for predicting no change", "least_change_taken_as_resolved": "7%"}, "dielectric constant κ": {"bar": "missed, with an error in a change of 37% (45% among films), against a bar of 15% and 90% for predicting no change", "least_change_taken_as_resolved": "57%"}, "Tauc gap": {"bar": "missed, with an error in a change of 23%, against a bar of 9% and 39% for predicting no change", "least_change_taken_as_resolved": "26%"}, "mean bond length": {"bar": "missed, with an error in a change of 2.7% among films, against a bar of 2% and 22% for predicting no change", "least_change_taken_as_resolved": "4%"}, "mean coordination number": {"bar": "missed, with an error in a change of 13% (15% among films), against a bar of 10% and 69% for predicting no change", "least_change_taken_as_resolved": "17%"}}}, "atoms_in_the_cell": {"O": 66, "Si": 30, "Ti": 3}, "density_g_per_cm3": 2.368, "youngs_modulus_gpa": 69.604, "mean_coordination": 4.061, "mean_bond_length_angstrom": 1.645, "formation_energy_ev_per_atom": -2.977, "static_dielectric_constant": 4.279, "refractive_index": 1.527, "bulk_modulus_gpa": 33.704, "shear_modulus_gpa": 30.111, "electronic_dielectric_constant": 2.298, "hse06_gap_between_levels_at_gamma_ev": 5.304, "failures": [], "structure_from_the_learned_potential": {"cubic_cell_side_angstrom": 11.374, "positions_angstrom": {"O": [[5.832, 11.119, 6.306], [7.509, 3.356, 5.478], [10.67, 9.204, 1.36], [10.476, 7.678, 10.513], [1.457, 3.349, 5.373], [6.11, 3.541, 0.407], [8.768, 5.855, 9.37], [1.086, 1.682, 3.452], [9.006, 6.398, 0.769], [10.87, 0.423, 1.839], [2.267, 6.551, 11.277], [6.992, 5.427, 1.843], [11.218, 4.31, 7.905], [8.416, 5.717, 6.467], [8.808, 8.719, 8.504], [8.784, 9.615, 10.96], [0.279, 2.95, 1.297], [2.369, 8.607, 1.512], [8.92, 5.316, 3.429], [1.509, 5.703, 6.363], [9.834, 8.619, 6.022], [4.799, 0.17, 8.73], [7.668, 3.836, 8.107], [5.836, 2.157, 7.26], [4.422, 1.725, 1.185], [9.945, 10.084, 3.726], [1.796, 10.915, 8.39], [4.764, 7.669, 8.891], [4.202, 10.957, 11.162], [3.576, 10.758, 2.37], [9.186, 3.851, 1.213], [6.616, 10.149, 9.695], [6.975, 7.771, 10.303], [10.825, 5.071, 10.986], [0.128, 9.028, 8.104], [2.975, 8.945, 4.251], [6.069, 5.349, 4.462], [4.368, 7.014, 3.541], [10.03, 11.096, 6.211], [4.571, 4.849, 2.172], [1.973, 0.887, 0.998], [8.364, 1.507, 6.986], [10.546, 6.762, 7.466], [1.211, 6.367, 8.9], [4.381, 8.22, 11.308], [6.416, 6.146, 7.873], [10.454, 2.627, 10.403], [5.533, 9.116, 4.625], [3.4, 3.921, 7.075], [1.881, 2.101, 8.383], [1.186, 0.812, 6.027], [3.537, 0.918, 6.742], [10.489, 2.121, 5.316], [3.436, 4.825, 4.595], [1.646, 3.997, 9.967], [4.381, 7.383, 6.218], [4.354, 2.653, 10.01], [7.846, 10.053, 5.152], [6.461, 8.657, 7.029], [10.745, 1.584, 7.939], [3.573, 5.259, 9.358], [5.418, 5.921, 11.117], [11.296, 10.22, 10.358], [1.067, 10.153, 3.109], [2.093, 8.92, 10.137], [6.272, 1.098, 10.78]], "Si": [[7.321, 2.727, 6.967], [5.711, 4.975, 1.012], [5.044, 0.745, 7.258], [2.492, 4.477, 5.858], [6.436, 9.731, 5.802], [5.481, 11.207, 10.136], [2.536, 9.577, 2.814], [0.721, 1.99, 4.992], [2.761, 8.116, 0.021], [10.528, 3.6, 0.319], [10.327, 9.187, 11.162], [10.958, 10.308, 2.503], [4.287, 8.103, 4.715], [2.111, 5.601, 9.985], [10.144, 8.323, 7.585], [0.443, 5.799, 7.592], [0.728, 1.497, 1.877], [7.893, 5.446, 8.013], [5.288, 2.281, 11.288], [9.438, 9.966, 5.242], [7.814, 9.068, 9.79], [4.628, 5.435, 3.695], [5.483, 7.422, 7.458], [9.722, 6.244, 10.686], [3.531, 0.375, 1.082], [2.063, 0.787, 7.389], [8.582, 5.241, 1.837], [1.021, 9.765, 9.238], [5.396, 7.364, 10.379], [9.908, 1.269, 6.593]], "Ti": [[3.265, 3.533, 8.876], [7.795, 5.028, 4.891], [0.148, 2.864, 8.936]]}}, "structure_relaxed_by_dft": {"cubic_cell_side_angstrom": 11.271, "positions_angstrom": {"O": [[6.142, 11.097, 6.469], [7.624, 3.381, 5.462], [10.481, 9.204, 1.251], [10.399, 7.695, 10.328], [1.546, 3.216, 5.341], [6.14, 3.476, 0.577], [8.638, 5.905, 9.328], [1.076, 1.65, 3.385], [9.026, 6.453, 0.795], [10.716, 0.51, 1.736], [2.203, 6.38, 11.206], [6.996, 5.482, 1.855], [11.116, 4.147, 7.793], [8.23, 5.831, 6.467], [8.701, 8.635, 8.274], [8.71, 9.669, 10.662], [0.351, 2.989, 1.231], [2.168, 8.442, 1.502], [8.938, 5.379, 3.441], [1.466, 5.606, 6.263], [9.852, 8.477, 5.82], [4.72, 0.397, 8.674], [7.596, 3.88, 8.107], [5.791, 2.271, 7.135], [4.445, 1.604, 1.311], [9.692, 10.087, 3.594], [1.958, 10.669, 8.217], [4.59, 7.638, 8.907], [4.165, 10.826, 11.041], [3.47, 10.529, 2.349], [9.154, 3.897, 1.201], [6.507, 10.115, 9.421], [6.881, 7.798, 10.195], [10.762, 5.078, 10.82], [0.148, 8.914, 7.95], [2.682, 8.707, 4.222], [6.043, 5.275, 4.468], [4.496, 7.084, 3.6], [9.672, 10.935, 6.121], [4.555, 4.924, 2.16], [1.968, 0.861, 0.953], [8.352, 1.584, 7.104], [10.428, 6.634, 7.38], [1.186, 6.228, 8.8], [4.302, 8.064, 0.082], [6.208, 6.067, 7.902], [10.374, 2.604, 10.279], [5.077, 9.336, 4.863], [3.439, 3.897, 7.007], [1.994, 1.98, 8.248], [1.234, 0.665, 5.911], [3.632, 0.772, 6.511], [10.435, 2.032, 5.319], [3.395, 4.877, 4.534], [1.658, 3.848, 9.833], [4.157, 7.295, 6.248], [4.336, 2.671, 10.108], [7.651, 9.584, 5.0], [6.279, 8.522, 7.029], [10.773, 1.342, 7.881], [3.555, 5.172, 9.282], [5.461, 5.828, 10.98], [0.001, 10.198, 10.166], [0.93, 10.097, 3.056], [2.07, 8.732, 10.026], [6.268, 1.061, 10.757]], "Si": [[7.317, 2.789, 6.946], [5.73, 4.962, 1.036], [5.099, 0.809, 7.171], [2.504, 4.418, 5.797], [6.307, 9.633, 5.848], [5.428, 11.153, 10.018], [2.356, 9.415, 2.791], [0.756, 1.894, 4.942], [2.675, 7.948, 0.052], [10.466, 3.615, 0.271], [10.232, 9.213, 10.938], [10.746, 10.294, 2.405], [4.07, 8.086, 4.784], [2.075, 5.464, 9.89], [10.067, 8.21, 7.409], [0.414, 5.659, 7.499], [0.732, 1.518, 1.808], [7.736, 5.488, 8.006], [5.301, 2.232, 0.065], [9.242, 9.781, 5.099], [7.715, 9.047, 9.553], [4.627, 5.477, 3.69], [5.268, 7.328, 7.471], [9.662, 6.27, 10.579], [3.503, 0.297, 1.097], [2.174, 0.671, 7.238], [8.588, 5.294, 1.854], [1.078, 9.614, 9.078], [5.329, 7.312, 10.342], [9.819, 1.183, 6.583]], "Ti": [[3.337, 3.435, 8.803], [7.784, 5.067, 4.877], [0.214, 2.714, 8.827]]}}, "run_times": ["melt and quench on the learned potential PET-MAD-S 1.6, 6 runs (99 atoms): 2,893 to 7,884 s each on 4 vCPUs (AMD EPYC, Intel Xeon).", "r²SCAN+rVV10 relaxation in VASP, 6 runs (99 atoms): 250 to 621 s each on 16 vCPUs (Intel Xeon).", "r²SCAN response to a field in VASP, 4 runs (99 atoms): 896 to 1,639 s each on 16 vCPUs (AMD EPYC, Intel Xeon).", "r²SCAN response to a field in VASP (again, by damped steps, as the Born charges had missed their sum rule), 2 runs (99 atoms): 1,004 to 1,491 s each on 16 vCPUs (Intel Xeon).", "r²SCAN+rVV10 force constants in VASP, 4 runs (99 atoms): 470 to 742 s each on 16 vCPUs (AMD EPYC, Intel Xeon).", "r²SCAN+rVV10 elastic constants in VASP, 6 runs (99 atoms): 766 to 1,420 s each on 16 vCPUs (AMD EPYC, Intel Xeon).", "HSE06 levels in VASP, 4 runs (99 atoms): 153 to 294 s each on 16 vCPUs (AMD EPYC, Intel Xeon).", "r²SCAN optical spectrum in VASP, 4 runs (99 atoms): 560 to 833 s each on 16 vCPUs (AMD EPYC, Intel Xeon)."]}